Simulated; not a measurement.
{"formula": "GdScO3", "space_group": "Pnma", "property": "the electronic and static permittivities, Born charges and optical vibrations at Γ", "method": {"name": "the dielectric response, starting from the crystal as relaxed in HSE06+D3", "program": "our DFT code", "run_in": "HSE06+D3", "as_run": ["Our DFT code calculated the response to a field and the vibrations at Γ by perturbation theory in HSE06+D3, for the relaxed crystal, in its magnetic order. The force constants come from a coarser k-mesh than usual, on which soft polar vibrations come out too soft."], "by_quantity": ["birefringence: HSE06+D3, of the electrons alone, at long wavelengths; in size", "refractive index: HSE06+D3, of the electrons alone, at long wavelengths"], "in_general": "Perturbation theory gives the electronic permittivity and, except in most magnets, the Born charges. Where it can't take the ground state's functional, another stands in. Harmonic vibrations give the ions' part. Against measurements, r²SCAN's electronic permittivity was typically 5% off (HSE06's 2%), at worst 31% high or 66% low, and the top frequency 3%. Across 120 crystals, r²SCAN's static permittivity was typically 4% off below 20, and 21% above. Our DFT code gives the electrons' response and force constants. A repeat uses VASP. Our own scripts take slopes where runs give only forces or Berry phases, impose symmetry and sum rules, find the modes, and apply Gonze and Lee's formulas."}, "notes": ["Our DFT code calculated the response to a field and the vibrations at Γ by perturbation theory in HSE06+D3, for the relaxed crystal, in its magnetic order. The force constants come from a coarser k-mesh than usual, on which soft polar vibrations come out too soft."], "structure": {"cell": {"a": 5.699, "b": 7.856, "c": 5.429}, "sites": [["Gd", "4c", 0.061, 0.25, 0.4822], ["Sc", "4a", 0, 0, 0], ["O", "4c", 0.4505, 0.25, 0.6212], ["O", "8d", 0.1954, 0.5631, 0.6926]], "relaxed_in": "HSE06+D3", "starting_structure": "a measured one from the Crystallography Open Database"}, "values": {"electronic_permittivity": 4.22, "static_permittivity": 23.0, "refractive_index": 2.055, "birefringence": 0.049, "lowest_optical_vibration_at_Γ_in_cm⁻¹": 87, "highest_vibration_at_Γ_without_the_longitudinal_shift_in_cm⁻¹": 694, "highest_vibration_at_Γ_with_the_longitudinal_shift_in_cm⁻¹": 709}, "notes_on_the_results": {"notes": ["Electronic permittivity ε∞, with the ions held: 4.27 along a, 4.10 along b and 4.30 along c, with a mean of 4.22. Well below the gap and above the vibrations, the mean gives a refractive index of 2.055, and the birefringence is 0.049.", "Born charges in e, as means over directions: Gd +3.89 (principal values +3.57, +3.87 and +4.23), Sc +3.91, O1 −2.62 (principal values −2.96, −2.94 and −1.96), O2 −2.59 (principal values −3.16, −2.47 and −2.14).", "Static permittivity, with the ions free and the cell held: 19.8 along a, 26.1 along b and 23.2 along c, with a mean of 23.0. Of the 18.8 that the ions add to the mean, 4.68 comes from the vibration at 132 cm⁻¹ (kinetic energy 69% O, 20% Gd and 12% Sc), 3.31 from that at 174 cm⁻¹ (56% O, 29% Gd and 16% Sc) and 1.70 from that at 204 cm⁻¹ (41% O, 33% Gd and 26% Sc). The lowest vibration that adds 0.1 or more is at 103 cm⁻¹ (83% Gd and 12% Sc), and adds 0.28. The polar vibrations' mean frequency, weighted by what each adds and taken over inverse squares, is 187 cm⁻¹.", "Optical vibrations at Γ, without the longitudinal shift, run from 87 to 694 cm⁻¹, and number 57. The lowest one's kinetic energy is 77% Gd and 17% O, and the highest one's 100% O. With the field that a long polar wave brings, the highest frequency in any direction is 709 cm⁻¹, and that vibration's kinetic energy is 76% O and 20% Sc."]}, "run_times": {"this_calculation": ["Our DFT code, HSE06+D3 DFPT Γ-point phonons with their ground state (20 atoms, 3×3×3 k-mesh, spin-polarised): 35 min on 32 vCPUs (AMD EPYC).", "Our DFT code, HSE06 single point (20 atoms, 18 k-points, spin-polarised): 42 s on 16 vCPUs (AMD EPYC).", "Our DFT code, HSE06 DFPT permittivity and Born charges with their ground state, 2 runs (20 atoms, spin-polarised): 14 min (18 k-points) and 17 min (54 k-points) on 32 vCPUs.", "Together these used 36 vCPU-hours."]}}